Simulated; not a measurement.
{"formula": "PtS2", "space_group": "P-3m1", "property": "relaxed structure and ground state", "method": {"name": "BLYP", "program": "dft", "in_general": "The crystal is relaxed with density functional theory in a plane-wave PAW code, using BLYP, a GGA functional, with spin. DFT starts from a learned potential's guess (PET-MAD or PET-OMat) where that lies near the starting structure, and from the starting structure too where the guess goes far. A few collinear magnetic orders are tried wherever a moment survives, and the relaxation keeps the starting symmetry unless such an order lowers it. All this is at 0 K, for perfectly ordered crystals, without zero-point energy, spin–orbit coupling, a Hubbard U or long-range dispersion forces."}, "caution": "Some of these results are doubtful; see the notes after them.", "values": {"volume_Å3_per_atom": 41.27, "density_g_per_cm3": 3.48, "formation_energy_eV_per_atom": -0.365, "band_gap_eV": 1.66, "least_direct_gap_eV": 1.77, "magnetic_order": "none"}, "structure": {"cell": {"a": 3.64, "c": 10.789}, "sites": [["Pt", "1a", 0, 0, 0], ["S", "2d", "1/3", "2/3", 0.1158]], "relaxed_in": "BLYP", "starting_structure": "a measured one from the Crystallography Open Database", "before_relaxation": {"space_group": "P-3m1", "cell": {"a": 3.537, "c": 5.019}, "sites": [["Pt", "1a", 0, 0, 0], ["S", "2d", "1/3", "2/3", 0.25]]}}, "measured": ["The calculation began from the structure of COD 1541044 (Zeitschrift für Physikalische Chemie, Abteilung B: Chemie der Elementarprozesse, Aufbau der Materie 2, 349, 1929)."], "notes_on_the_results": {"notes": ["Relaxed PtS₂: space group P-3m1, 3 atoms in the primitive cell, 41.27 Å³ per atom, 3.48 g/cm³", "Neighbours: Pt has 6 S at 2.44 Å [PtS₆ octahedron, angles 84 to 96°]. S has 3 Pt at 2.44 Å. The shortest Pt–Pt distance is 3.64 Å.", "The strongest bonds, judged by their lengths, form layers.", "DFT ends in this structure from a learned potential's guess, which lay near the starting structure.", "Formation energy: −0.365 eV per atom, from fcc Pt (space group Fm-3m) and orthorhombic S₈ (space group Fddd).", "Magnetism: no moments survive from a start with parallel spins.", "Band gap (BLYP): 1.66 eV, indirect, from a point near k = (0.16, 0.16, 0) to a point near k = (0, 0.24, 0.32). The least direct gap is 1.77 eV, at a point near k = (0, 0.23, 0.3). Here k is in the reciprocal axes of the conventional cell."], "on_the_method": {"caveats": ["Its layers, chains or molecules are all but unbound in this functional, so its volume probably depends on where the relaxation stopped."]}}, "run_times": {"this_calculation": ["BLYP single point (3 atoms, 240 k-points, spin-polarised): 7 s on 4 vCPUs (Intel Xeon).", "BLYP relaxation, unconverged (3 atoms, 240 k-points, 31 steps): 75 s on 4 vCPUs (Intel Xeon).", "BLYP relaxation, 2 runs (3 atoms): 6 s (144 k-points, 2 steps) and 65 s (400 k-points, 25 steps) on 4 vCPUs (Intel Xeon).", "BLYP single point with band energies, 4 runs (3 atoms, 144 k-points): from 3 s (bands at 36 k-points) to 10 s (bands at 78 k-points) on 4 vCPUs (Intel Xeon), summing to 23 s.", "Together these used 12 vCPU-minutes."]}}